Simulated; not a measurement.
{"formula": "CsPrS2", "space_group": "R-3m", "property": "point defect", "of": {"defect": "Co on Pr's site"}, "method": {"name": "r²SCAN+rVV10 supercell at one k-point, searched from several starting structures in PBEsol, corrected for its size, and set against HSE06's band edges", "program": "VASP 6.6.1, with our DFT code for the band edges and the permittivity, and pydefect 0.10.1 for the correction", "known_error": "Twenty-nine levels of Ti to Cu, nearly all in tetrahedral semiconductors, were 0.2 eV from measured ones on average, but both in gaps of over 3.5 eV were 0.8 too high; formation energies were 0.5 eV off for Schottky and Frenkel pairs, nearly all in halides, and a like calculation of neutral oxygen vacancies was 0.8 eV off."}, "notes": ["Charges from +4 to −4 were calculated, in a supercell of 48 atoms whose images lie 12.0 Å apart. There, at one mean-value k-point, away from Γ, VASP relaxed 55 defect structures with PBEsol, and then, with r²SCAN+rVV10, the best at each charge that the defect held. A relaxation stops, often at its first step in the second functional, once it is predicted to gain under 4 meV more in the first or 8 meV in the second, and that gain is counted. One that runs out of steps may have up to 50 meV left. The size correction (after Kumagai and Oba) uses a static permittivity of 8.7 to 14.5 by axis.", "An electron that might trap itself beside it wasn't sought. Only the nearest neighbours are listed, so longer bonds may be left out.", "The remaining notes are on the crystal's structure and ground state.", "Pr is calculated as trivalent, with its 4f electrons held in the core, so their moment and levels are left out. Its PAW file is pslibrary's, regenerated with an added f projector that was set by agreement with VASP.", "The gap in r²SCAN+rVV10 is usually too narrow, but the 4f levels that are left out, above all Pr's and Tb's, can really lie inside a wide gap, and make the real one narrower still."], "caution": "Some of these results are doubtful; see the notes after them.", "values": {"stable_charges": null, "transition_levels": null, "formation_energy_with_fermi_level_at_valence_band_top_eV": null, "formation_energy_with_fermi_level_in_mid_gap_eV": null}, "structure": {"cell": {"a": 4.242, "c": 24.194}, "sites": [["Cs", "3a", 0, 0, 0], ["Pr", "3b", 0, 0, 0.5], ["S", "6c", 0, 0, 0.23]], "relaxed_in": "r²SCAN+rVV10", "starting_structure": "a calculated one from the Materials Project"}, "ground_state": {"method": "r²SCAN+rVV10", "program": "our DFT code", "energy_above_hull_meV_per_atom": 0, "magnetic_order_without_4f_moments": "none"}, "notes_on_the_results": {"notes": ["The band edges are HSE06's, by our DFT code, 3.0 eV apart. Aligned by the mean electrostatic potential, HSE06's valence-band top lies 0.38 eV below r²SCAN+rVV10's, and its conduction-band bottom 0.21 eV above r²SCAN+rVV10's, whose gap is 2.42 eV with the supercell's settings. The 4f electrons of Pr are held in the core, so any band edge, level or trapping that they would bring is left out. Unless it is said below, a deep level stays put while those edges move, so its depth changes by that edge's shift.", "The defect's levels aren't settled, since at a charge of −4 a run didn't finish or didn't settle.", "The study goes on without counting those runs of the defect, so none of the numbers below is settled. As the Fermi level rises through the gap, the defect's charge goes from +4 to +3, then −1, then −2. (+4/+3) lies 0.03 eV above the valence-band top and 2.98 eV below the conduction-band bottom. (+3/−1) lies 1.07 eV above the valence-band top and 1.94 eV below the conduction-band bottom. It takes more than one electron at once (negative U), and there the charge +2 lies 0.15 eV higher, +1 lies 0.12 eV higher and 0 lies 0.01 eV higher. (−1/−2) lies 2.26 eV above the valence-band top and 0.75 eV below the conduction-band bottom.", "At a charge of −1, with three unpaired electrons and 89% of the atoms' spin on one Co, it has 3 S at 2.23 to 2.26 Å, where Pr had 6 S at 2.89 Å (of which 3 S are now 3.96 to 4.09 Å away), and lies 1.3 Å off the site. At a charge of −2, with two unpaired electrons and 96% of the atoms' spin on one Co, it has 3 S at 2.30 to 2.33 Å, where Pr had 6 S at 2.89 Å (of which 3 S are now 3.98 to 4.13 Å away), and lies 1.3 Å off the site. At a charge of +3, with three unpaired electrons and 88% of the atoms' spin on one Co, it has 4 S at 2.21 to 2.29 Å, where Pr had 6 S at 2.89 Å (of which 2 S are now 3.44 Å away), and lies 1.1 Å off the site, and one S atom has moved 2.4 Å towards the defect's site, and two S have formed a bond of 2.11 Å. At a charge of +4, with four unpaired electrons and 76% of the atoms' spin on one Co, it has 4 S at 2.17 to 2.28 Å, where Pr had 6 S at 2.89 Å (of which 2 S are now 3.46 Å away), and lies 1.1 Å off the site, and one S atom has moved 2.5 Å towards the defect's site, and two S have formed a bond of 2.07 Å.", "Formation energy, not settled: 2.24 eV with the Fermi level in mid-gap (−0.55 eV at the valence-band top and −0.02 eV at the conduction-band bottom), under the conditions of growth that favour the defect most, with chemical potentials, counted from the elements at 0 K, of −0.75 eV for Co and −5.72 eV for Pr, in equilibrium with solid Co₃S₄ from the Materials Project, solid Cs₂S₃ from the Materials Project and solid Cs₂Co₃S₄ from the Materials Project. Where the energy is below zero, the defect would form until it had moved the Fermi level.", "At a charge of +3 the defect can capture an electron from the conduction-band bottom, which frees 1.79 eV. Its luminescence isn't settled, since its levels aren't, so these numbers are only for information. The atoms then move, by 15.2 amu^½ Å in mass-weighted distance, and give 1.02 eV to phonons, so the emission peaks at 0.77 eV. Of that relaxation, 0.20 eV is the correction for the cell's size, mostly for the ions' polarisation beyond it. The motion and its forces are only those within the cell. By the forces that set off that motion, the phonons' mean energy is 26 meV, and so the Huang–Rhys factor is 40. That makes the band 0.38 eV wide at half its height in the cold, and 0.56 eV at 300 K. The two states' parabolas cross 0.15 eV up, which is the classical barrier to capture without light. Any error in HSE06's gap passes into these energies. This capture is at the level (+3/+2), 1.22 eV above the valence-band top and 1.79 eV below the conduction-band bottom. That isn't among the levels above, since the state at a charge of +2 misses being stable by 0.15 eV where it comes nearest. In that state, with four unpaired electrons and 77% of the atoms' spin on one Co, it has 5 S at 2.27 to 2.59 Å, where Pr had 6 S at 2.89 Å (of which 1 S is now 3.87 Å away), and lies 0.8 Å off the site, and 2 S atoms have moved 1.0 Å towards the defect's site, and two S have formed a bond of 2.10 Å.", "At a charge of −4 at least one starting structure didn't settle, or rearranged the whole cell, and is left out. Where Co has a partly filled d or f shell, its levels are less sure, since r²SCAN misplaces such a shell. That near the valence-band top, and at so high a charge, (+4/+3) may not lie in the gap at all, given the error of the correction for the cell's size.", "Another form of this crystal is 3 meV per atom lower, so this one may be unstable to a distortion that this supercell can't hold."]}, "run_times": {"this_property": ["Our DFT code, r²SCAN single point, 2 runs (4 atoms): 6 s (81 k-points) and 9 s (392 k-points) on 4 vCPUs (Intel Xeon).", "Our DFT code, r²SCAN single point with band energies, 3 runs (4 atoms): from 6 s (81 k-points, bands at 50 k-points) to 6 s (196 k-points, bands at 4 k-points) on 4 vCPUs (Intel Xeon), summing to 18 s.", "Our DFT code, HSE06 single point with band energies (4 atoms, 81 k-points, bands at 1 k-point): 16 s on 16 vCPUs (Intel Xeon).", "Our DFT code, r²SCAN DFPT Γ-point phonons, permittivity and Born charges with their ground state (4 atoms, 196 k-points, 256-point k-mesh for the field's response in a reduced basis, 672-point k-mesh for the sum of the electric susceptibility): 1.8 min on 16 vCPUs (Intel Xeon).", "pydefect, finite-size charge corrections, 63 runs: 2 to 5 s each on 4 vCPUs, summing to 2.6 min.", "Its runs, timed or not, include those on the perfect crystal, and any on an element, but not those behind its hull of competing phases."]}}